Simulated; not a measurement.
{"formula": "MgMn2O4", "space_group": "I4_1/amd", "property": "shifts of the vibrations at Γ with pressure", "method": {"name": "harmonic modes at Γ, from force constants by displacements in r²SCAN+U, in cells with 2% less and more volume, with the shape and atoms relaxed, in the same magnetic order", "program": "The DFT code, with our own scripts for the modes and their slopes", "known_error": "We haven't tested a magnet's slopes against measurement, but in 14 insulators without moments, half of 62 measured slopes, all under 10 cm⁻¹ per GPa, were met within 0.4."}, "notes": ["A Grüneisen parameter is −d ln ν/d ln V, and a slope is that times the frequency over the bulk modulus, both at zero pressure and 0 K.", "In our tests, two codes' Grüneisen parameters differed by up to 0.15 for lines above 170 cm⁻¹, and mostly by up to 0.4 for those from 90 to 150, and none under 90 was compared. For a line near 90 cm⁻¹ that pressure softens fast, they were −5.9 and −4.4.", "Polar modes are taken at their transverse frequencies.", "The magnetic order lowers the symmetry, and so splits some lines. Their means are given.", "The remaining notes are on the crystal's structure and ground state.", "In our tests on oxides, the gap in r²SCAN with a U missed measured ones by 0.5 eV on average, and was about as often too wide as too narrow.", "r²SCAN+U can choose the wrong magnetic order, or give one to a crystal that really has none."], "caution": "Some of these results are doubtful; see the notes after them.", "structure": {"origin_choice": 2, "cell": {"a": 5.727, "c": 9.332}, "sites": [["Mg", "4a", 0, 0.75, 0.125], ["Mn", "8d", 0, 0, 0.5], ["O", "16h", 0, 0.0243, 0.2538]], "relaxed_in": "r²SCAN+U (U = 1.7 eV on Mn)", "starting_structure": "a measured one from the Crystallography Open Database"}, "values": {"highest_mode_slope_cm-1_per_GPa": 4.5, "highest_mode_gruneisen_parameter": 0.94, "least_gruneisen_parameter_of_modes_from_50_cm-1": -0.25, "modes": [{"frequency_cm-1": 134, "symmetry": "Eu", "allowed_in": "infrared", "gruneisen_parameter": 0.0, "slope_cm-1_per_GPa": 0.0, "kinetic_energy_and_motion": "Mn 80%, O 17%"}, {"frequency_cm-1": 191, "symmetry": "Eu", "allowed_in": "infrared", "gruneisen_parameter": 1.07, "slope_cm-1_per_GPa": 1.4, "kinetic_energy_and_motion": "Mn 75%"}, {"frequency_cm-1": 204, "symmetry": "B2u", "allowed_in": "neither Raman nor infrared", "gruneisen_parameter": 3.47, "slope_cm-1_per_GPa": 5.0, "kinetic_energy_and_motion": "Mn 95%"}, {"frequency_cm-1": 227, "symmetry": "B1u", "allowed_in": "neither Raman nor infrared", "gruneisen_parameter": -0.2, "slope_cm-1_per_GPa": -0.3, "kinetic_energy_and_motion": "Mn 81%, O 19%"}, {"frequency_cm-1": 228, "symmetry": "A2u", "allowed_in": "infrared", "gruneisen_parameter": 1.94, "slope_cm-1_per_GPa": 3.1, "kinetic_energy_and_motion": "Mn 48%, Mg 30%, O 22%"}, {"frequency_cm-1": 247, "symmetry": "B1g", "allowed_in": "Raman", "gruneisen_parameter": 1.53, "slope_cm-1_per_GPa": 2.7, "kinetic_energy_and_motion": "O 55%, Mg 45%"}, {"frequency_cm-1": 258, "symmetry": "Eg", "allowed_in": "Raman", "gruneisen_parameter": 1.15, "slope_cm-1_per_GPa": 2.1, "kinetic_energy_and_motion": "O 66%, Mg 34%"}, {"frequency_cm-1": 279, "symmetry": "Eu", "allowed_in": "infrared", "gruneisen_parameter": 1.73, "slope_cm-1_per_GPa": 3.4, "kinetic_energy_and_motion": "O 73%, Mg 19%; stretches Mn–O"}, {"frequency_cm-1": 283, "symmetry": "A1u", "allowed_in": "neither Raman nor infrared", "gruneisen_parameter": 0.28, "slope_cm-1_per_GPa": 0.6, "kinetic_energy_and_motion": "Mn 91%"}, {"frequency_cm-1": 306, "symmetry": "A2u", "allowed_in": "infrared", "gruneisen_parameter": 0.54, "slope_cm-1_per_GPa": 1.2, "kinetic_energy_and_motion": "O 58%, Mn 28%"}, {"frequency_cm-1": 312, "symmetry": "A1g", "allowed_in": "Raman", "gruneisen_parameter": 1.47, "slope_cm-1_per_GPa": 3.2, "kinetic_energy_and_motion": "O 100%; stretches Mn–O"}, {"frequency_cm-1": 321, "symmetry": "Eg", "allowed_in": "Raman", "gruneisen_parameter": 1.02, "slope_cm-1_per_GPa": 2.3, "kinetic_energy_and_motion": "O 57%, Mg 43%"}, {"frequency_cm-1": 371, "symmetry": "A2g", "allowed_in": "neither Raman nor infrared", "gruneisen_parameter": -0.25, "slope_cm-1_per_GPa": -0.7, "kinetic_energy_and_motion": "O 100%; stretches Mn–O"}, {"frequency_cm-1": 384, "symmetry": "B2g", "allowed_in": "Raman", "gruneisen_parameter": -0.12, "slope_cm-1_per_GPa": -0.3, "kinetic_energy_and_motion": "O 100%; stretches Mn–O"}, {"frequency_cm-1": 394, "symmetry": "B2u", "allowed_in": "neither Raman nor infrared", "gruneisen_parameter": 0.53, "slope_cm-1_per_GPa": 1.5, "kinetic_energy_and_motion": "Mn 52%, O 48%"}, {"frequency_cm-1": 423, "symmetry": "Eu", "allowed_in": "infrared", "gruneisen_parameter": 1.67, "slope_cm-1_per_GPa": 5.0, "kinetic_energy_and_motion": "Mg 49%, O 27%, Mn 24%; stretches Mg–O"}, {"frequency_cm-1": 433, "symmetry": "A2u", "allowed_in": "infrared", "gruneisen_parameter": 1.23, "slope_cm-1_per_GPa": 3.8, "kinetic_energy_and_motion": "Mn 52%, Mg 39%"}, {"frequency_cm-1": 438, "symmetry": "B1g", "allowed_in": "Raman", "gruneisen_parameter": 1.5, "slope_cm-1_per_GPa": 4.7, "kinetic_energy_and_motion": "O 51%, Mg 49%; stretches Mg–O and Mn–O"}, {"frequency_cm-1": 460, "symmetry": "B2u", "allowed_in": "neither Raman nor infrared", "gruneisen_parameter": 0.8, "slope_cm-1_per_GPa": 2.6, "kinetic_energy_and_motion": "O 60%, Mn 40%"}, {"frequency_cm-1": 476, "symmetry": "B1u", "allowed_in": "neither Raman nor infrared", "gruneisen_parameter": 0.77, "slope_cm-1_per_GPa": 2.6, "kinetic_energy_and_motion": "O 81%, Mn 19%; stretches Mn–O"}, {"frequency_cm-1": 495, "symmetry": "Eu", "allowed_in": "infrared", "gruneisen_parameter": 0.92, "slope_cm-1_per_GPa": 3.2, "kinetic_energy_and_motion": "O 67%, Mn 33%; stretches Mn–O"}, {"frequency_cm-1": 528, "symmetry": "A1u", "allowed_in": "neither Raman nor infrared", "gruneisen_parameter": 0.89, "slope_cm-1_per_GPa": 3.3, "kinetic_energy_and_motion": "O 91%; stretches Mn–O"}, {"frequency_cm-1": 529, "symmetry": "Eg", "allowed_in": "Raman", "gruneisen_parameter": 1.58, "slope_cm-1_per_GPa": 5.9, "kinetic_energy_and_motion": "O 77%, Mg 23%; stretches Mg–O"}, {"frequency_cm-1": 585, "symmetry": "Eg", "allowed_in": "Raman", "gruneisen_parameter": 0.73, "slope_cm-1_per_GPa": 3.0, "kinetic_energy_and_motion": "O 100%; stretches Mn–O"}, {"frequency_cm-1": 619, "symmetry": "A2u", "allowed_in": "infrared", "gruneisen_parameter": 1.12, "slope_cm-1_per_GPa": 4.9, "kinetic_energy_and_motion": "O 79%, Mn 16%; stretches Mn–O and Mg–O"}, {"frequency_cm-1": 633, "symmetry": "Eu", "allowed_in": "infrared", "gruneisen_parameter": 1.04, "slope_cm-1_per_GPa": 4.7, "kinetic_energy_and_motion": "O 72%, Mn 25%; stretches Mn–O"}, {"frequency_cm-1": 641, "symmetry": "B2u", "allowed_in": "neither Raman nor infrared", "gruneisen_parameter": 1.01, "slope_cm-1_per_GPa": 4.6, "kinetic_energy_and_motion": "O 87%; stretches Mn–O"}, {"frequency_cm-1": 647, "symmetry": "B1g", "allowed_in": "Raman", "gruneisen_parameter": 1.02, "slope_cm-1_per_GPa": 4.7, "kinetic_energy_and_motion": "O 93%; stretches Mg–O and Mn–O"}, {"frequency_cm-1": 672, "symmetry": "A1g", "allowed_in": "Raman", "gruneisen_parameter": 0.94, "slope_cm-1_per_GPa": 4.5, "kinetic_energy_and_motion": "O 100%"}], "bulk_modulus_GPa": 141, "percent_change_of_axes_for_1_percent_of_volume": {"a": 0.22, "c": 0.55}}, "measured": ["Measured on MgMn2O4 (tetragonal spinel, I41/amd): bulk modulus 155.1 GPa (high-pressure synchrotron powder XRD).", "Measured on MgMn2O4 (tetragonal spinel, I41/amd): bulk modulus 156 GPa (high-pressure synchrotron powder XRD)."], "ground_state": {"method": "r²SCAN+U", "program": "dft", "energy_above_hull_meV_per_atom": 0, "magnetic_order": "antiferromagnetic"}, "notes_on_the_results": {"notes": ["In frozen waves, with the same functional and other k-points, the mode nearest to the one at 191 cm⁻¹ lies at 202, so that frequency is doubtful.", "A separate calculation of its harmonic spectrum, by frozen waves, found no imaginary mode at its own wavevectors.", "The remaining notes are on the crystal's structure and ground state.", "In its magnetic order, a distortion strains the crystal by up to 0.3%, which is averaged out in the structure that is given."]}, "run_times": {"this_property": ["r²SCAN+U relaxation in a fixed cell, 8 runs (14 atoms, 245 k-points, spin-polarised): from 12 s (3 steps) to 27 s (4 steps) on 16 vCPUs (AMD EPYC), summing to 2.5 min.", "r²SCAN+U finite-difference Γ-point phonons with their ground state, 3 runs (14 atoms, 5×5×5 k-mesh, spin-polarised): 3.0 to 3.5 min each on 16 vCPUs (AMD EPYC), summing to 9.7 min.", "Together these used 3.3 vCPU-hours."]}}